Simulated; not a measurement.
{"formula": "W4Cr9", "space_group": "R-3m", "property": "relaxed structure and formation energy", "method": {"name": "r²SCAN", "program": "dft", "known_error": "On magnetic metals in our tests, it missed measured formation enthalpies by 0.08 eV per atom and volumes by 2% on average. Its competing phases and elements may have used any of our builds. Put on one zero, their energies agreed within 0.13 meV per atom in nine of ten, but about one magnetic run in fifty ended in another state."}, "notes": ["A learned potential took the relaxation's first steps, and DFT finished it. No distortion of lower symmetry was looked for, except any that an order of spins or orbitals brings, so the crystal may be unstable against one.", "The values with spin–orbit coupling rest on a further run, with no atom moved and the spins started along c. All the others leave it out.", "The hull is built from a list of measured and predicted phases of these elements, in the same method. Most of those were relaxed by a learned potential and then loosely by DFT, which in a few left the potential's cell as it was.", "In our tests the cohesive energies of 22 transition metals missed by 0.4 eV per atom on average, and a compound carries its elements' errors in proportion.", "The states at the Fermi level are averaged over about 0.1 eV.", "A label such as W1 counts that element's sites, in the structure's order.", "The formation energy is relative to bcc W and antiferromagnetic bcc Cr.", "Our list of phases has no other structure of this formula, so none was compared.", "r²SCAN puts the magnetic metals Cr, Fe and Co too low in energy beside many of their compounds, so one that has been made can seem unstable, most of all where that element is among its competing phases. In our tests, the formation energies of CoSb, Co₂P, Zr₂Co, HfCo₂, FeGe, FeSi and Cr₃Si lay about 0.1 to 0.2 eV per atom above measured ones, but those of Pt's alloys with Cr or Fe (CrPt₃, FePt, FePt₃ and Fe₃Pt) lay about as far below.", "r²SCAN can give a metal moments that are too large, or that the real one lacks, and can choose the wrong order."], "structure": {"cell": {"a": 4.733, "c": 26.164}, "sites": [["W", "6c", 0, 0, 0.1671], ["W", "6c", 0, 0, 0.3494], ["Cr", "3a", 0, 0, 0], ["Cr", "6c", 0, 0, 0.4558], ["Cr", "18h", 0.1655, 0.8345, 0.7433]], "relaxed_in": "r²SCAN", "before_relaxation": {"source": "a calculated one from the Open Quantum Materials Database", "space_group": "R-3m", "cell": {"a": 4.734, "c": 26.004}, "sites": [["W", "6c", 0, 0, 0.1675], ["W", "6c", 0, 0, 0.3518], ["Cr", "3a", 0, 0, 0], ["Cr", "6c", 0, 0, 0.4575], ["Cr", "18h", 0.1656, 0.8344, 0.7431]]}}, "values": {"formation_energy_eV_per_atom": 0.255, "energy_above_hull_meV_per_atom": 255, "cohesive_energy_eV_per_atom": 4.61, "band_gap_eV": 0.0, "states_at_fermi_level_per_eV_per_atom": 0.66, "unenhanced_sommerfeld_coefficient_mJ_per_K2_per_mol_of_atoms": 1.55, "density_g_per_cm3": 11.81, "volume_Å3_per_atom": 13.02, "magnetic_order": "antiferromagnetic", "kind_of_order_is_decided_in_this_method": true, "net_moment_μB_per_formula_unit": 0.0, "formation_energy_with_spin_orbit_eV_per_atom": 0.257, "band_gap_with_spin_orbit_eV": 0.0, "states_at_fermi_level_with_spin_orbit_per_eV_per_atom": 0.61, "dimensions_of_bonding": 3, "is_polar": false, "nearest_neighbours_Å": {"Cr–Cr": 2.32, "W–Cr": 2.71}, "neighbours": {"W1": "12 Cr at 2.71 to 2.97 Å and 3 W at 2.73 Å", "W2": "13 Cr (3 at 2.76, 4 at 2.78 and 6 at 2.85 Å) and 3 W at 2.86 Å", "Cr1": "6 Cr at 2.43 Å and 6 W at 2.76 Å [icosahedron]", "Cr2": "7 Cr (1 at 2.32 and 6 at 2.65 Å) and 7 W (1 at 2.78, 3 at 2.96 and 3 at 2.97 Å)", "Cr3": "7 Cr at 2.35 to 2.65 Å and 5 W at 2.71 to 2.85 Å [icosahedron]"}, "lowest_mixture_of_other_formulas": [{"formula": "Cr", "share_of_atoms": 0.692}, {"formula": "W", "share_of_atoms": 0.308}], "energy_above_that_mixture_meV_per_atom": 255}, "run_times": {"relaxation_and_ground_state": ["The learned potential PET-OMat, first guess at the structure, which DFT may not use (13 atoms): 8 s on 4 vCPUs (AMD EPYC).", "r²SCAN single point, 10 runs (13 atoms): from 13 s (338 k-points, light settings) to 36 s (256 k-points, spin-polarised, light settings) on 4 vCPUs (AMD EPYC), summing to 3.8 min.", "r²SCAN single point, 15 runs (spin-polarised): from 10 s (13 atoms, 338 k-points, light settings) to 73 s (26 atoms, 196 k-points, light settings) on 16 vCPUs (AMD EPYC), summing to 6.3 min.", "r²SCAN relaxation, 9 runs (13 atoms): from 11 s (256 k-points, 6 steps) to 41 s (242 k-points, spin-polarised, 11 steps) on 16 vCPUs (AMD EPYC), summing to 4.4 min.", "r²SCAN single point with band energies (13 atoms, 578 k-points, bands at 154 k-points, spin-polarised): 36 s on 16 vCPUs (AMD EPYC).", "r²SCAN single point with density of states (13 atoms, 108 k-points, 864-point k-mesh for the density of states, spin-polarised): 20 s on 16 vCPUs (AMD EPYC).", "r²SCAN+SOC single point with density of states (13 atoms, 108 k-points, 864-point k-mesh for the density of states): 55 s on 16 vCPUs (AMD EPYC).", "Together these used 3.6 vCPU-hours."]}}